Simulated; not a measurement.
{"formula": "Bi3InO7", "space_group": "C222_1", "property": "lattice thermal conductivity", "of": {"temperature_K": 300}, "method": {"name": "harmonic phonons by finite displacements in r²SCAN", "program": "Our DFT code for the forces and phonopy 4.13 for the interpolation, with our own scripts for the force constants and sums", "known_error": "In our tests of r²SCAN, 11 of 136 crystals with a measured structure had an imaginary mode, and in 7 crystals whose lowest mode was at 20i to 73i cm⁻¹, VASP's lay within 9 cm⁻¹ of it."}, "notes": ["The vibrations are calculated without spin–orbit coupling, which can shift them with such heavy atoms.", "The remaining notes are on the crystal's structure and ground state.", "The gap of an oxide of Zn, Cd, In or tetravalent Sn in r²SCAN is often half the real one."], "caution": "Some of these results are doubtful; see the notes after them.", "values": {"conductivity_W_per_m_K": null}, "structure": {"cell": {"a": 7.806, "b": 10.663, "c": 7.648}, "sites": [["Bi", "4a", 0.0421, 0, 0], ["Bi", "8c", 0.231, 0.2653, 0.765], ["In", "4a", 0.5083, 0, 0], ["O", "4b", 0, 0.1488, 0.25], ["O", "4b", 0, 0.5913, 0.25], ["O", "4b", 0, 0.8502, 0.25], ["O", "8c", 0.1988, 0.357, 0.04], ["O", "8c", 0.2182, 0.3849, 0.4471]], "relaxed_in": "r²SCAN", "starting_structure": "a calculated one from the Alexandria database"}, "ground_state": {"method": "r²SCAN", "program": "our DFT code", "energy_above_hull_meV_per_atom": 87, "magnetic_order": "none"}, "notes_on_the_results": {"notes": ["No conductivity was calculated, since the Boltzmann equation needs every phonon to be real.", "With so small a gap the electrons are smeared by 0.15 eV, as a metal's are, which can put some of them across it.", "There are imaginary modes at 6 of the 6 wavevectors that were calculated. The lowest calculated mode is 470i cm⁻¹ at Γ. It has 100% of its kinetic energy on O. O moves furthest. So the crystal would distort at 0 K.", "The remaining notes are on the crystal's structure and ground state.", "The crystal lies 87 meV per atom above another structure of this formula, one from our own calculations in space group Ima2."]}, "run_times": {"this_property": ["Our DFT code, r²SCAN single point (22 atoms, 128 k-points): 62 s on 4 vCPUs (AMD EPYC).", "Our DFT code, r²SCAN single point, 157 runs: from 14 s (22 atoms, 128 k-points) to 98 s (44 atoms, 64 k-points) on 16 vCPUs, summing to 2.5 h.", "phonopy, phonon spectrum and thermal properties from given force constants (22 atoms): 2 s on 4 vCPUs (AMD EPYC).", "phonopy, phonon density of states from given force constants (22 atoms): 2 s on 4 vCPUs (AMD EPYC).", "Together these used 41 vCPU-hours."]}}